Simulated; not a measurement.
{"formula": "HoCo3B2", "space_group": "P6/mmm", "property": "electric field gradients and quadrupole couplings", "method": {"name": "r²SCAN", "program": "our DFT code", "known_error": "In our tests on 74 crystals, none a known magnet or with a U, 83 quadrupole couplings lay typically 10% from the measured ones, but small ones can be far off, and in four salts with nearly degenerate d orbitals Fe's Mössbauer splittings were mostly 1.6 to 3 times too large."}, "notes": ["The gradients are for atoms at rest. Vzz is the tensor's principal value of largest size. A coupling is the size of eQVzz/h, for the isotope's tabulated quadrupole moment Q (Stone, IAEA, INDC(NDS)-0833, 2021).", "The gradients are those of the magnetic state, whose order, uneven filling of the orbitals or slight distortion can give a site a gradient or an asymmetry that the structure's symmetry forbids. Where it makes a site's atoms differ, the largest is given. An NQR line leaves out the hyperfine field of that order, which would split it.", "In our tests on five metals of lanthanides with 4f in the core, each relaxed in both codes, our DFT code's and VASP's gradients at atoms other than the lanthanide and Pt differed by up to a quarter, and small ones and their asymmetries by more.", "Any hyperfine field from the 4f moments of Ho is left out.", "The remaining notes are on the crystal's structure and ground state.", "Ho is calculated as trivalent, with its 4f electrons held in the core, so their moment and levels are left out. Its PAW file is pslibrary's, regenerated with an added f projector that was set by agreement with VASP.", "r²SCAN puts the magnetic metals Cr, Fe and Co too low in energy beside many of their compounds, so one that has been made can seem unstable, most of all where that element is among its competing phases.", "r²SCAN can give a metal moments that are too large, or that the real one lacks, and can choose the wrong order."], "caution": "Some of these results are doubtful; see the notes after them.", "values": {"sites": {"Ho": {"Vzz_1e21_V_per_m2": null}, "Co": {"Vzz_1e21_V_per_m2": 4.18, "asymmetry": 0.74, "isotope": "59Co", "quadrupole_coupling_size_MHz": 42.5, "highest_NQR_line_MHz": 8.57}, "B": {"Vzz_1e21_V_per_m2": -0.24, "asymmetry": 0.13, "Vzz_axis": "along c", "isotope": "11B", "quadrupole_coupling_size_MHz": 0.233, "highest_NQR_line_MHz": 0.117}}}, "structure": {"cell": {"a": 5.008, "c": 2.935}, "sites": [["Ho", "1a", 0, 0, 0], ["Co", "3g", 0.5, 0, 0.5], ["B", "2c", "1/3", "2/3", 0]], "relaxed_in": "r²SCAN", "starting_structure": "a measured one from the Crystallography Open Database"}, "ground_state": {"method": "r²SCAN", "program": "our DFT code", "energy_above_hull_meV_per_atom": 15, "magnetic_order_without_4f_moments": "antiferromagnetic"}, "notes_on_the_results": {"notes": ["In 10²¹ V/m², Vzz comes out as +32.1 (asymmetry 0.00) at Ho. That isn't given as a value, since the 4f electrons are frozen as a round shell, which leaves out their own gradient.", "By Löwdin's projections, B's p orbital along the axis of Vzz holds 0.92 electrons, and the two across it 0.92 each on average. These counts move charge from anions to cations, so they compare only between sites with like neighbours, and to about 0.03 electron. In our tests an imbalance of under 0.2 electron followed the gradient poorly.", "At Co, a coarser mesh of k-points may change the gradient by up to a quarter, or by 0.04 × 10²¹ V/m² where it is small."]}, "run_times": {"this_property": ["Our DFT code, r²SCAN single point with electric field gradients, 2 runs (12 atoms, spin-polarised): 29 s (672 k-points) and 52 s (1,440 k-points) on 16 vCPUs (AMD EPYC).", "Our DFT code, r²SCAN single point (12 atoms, 850 k-points, spin-polarised): 46 s on 16 vCPUs (AMD EPYC).", "Together these used 34 vCPU-minutes."]}}